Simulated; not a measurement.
{"property": "adsorption energy", "adsorbate": "HfCl4", "adsorbate_name": "hafnium tetrachloride", "adsorbate_formula": "Cl4Hf", "surface": "a free monolayer of MoSe₂", "series": ["Adsorption of the compounds MCl4 on a free monolayer of MoSe₂, changing the central atom M", "Adsorption of HfCl4 on layered materials, changing the material"], "definition": "The energy of the slab with one adsorbate, less those of the relaxed clean slab and the free adsorbate, so that a negative one means binding. It has no zero-point, thermal or spin–orbit term.", "method": "Plane-wave PAW DFT, with a dipole correction and Gaussian smearing of 0.01 eV, extrapolated to none. r²SCAN+rVV10 relaxed the slabs at a cutoff of 570 eV with a shifted 2×2 mesh. rev-vdW-DF2, RPBE-D3, HSE06-D3 and ωB97M-V are self-consistent single points on those structures, at 510 eV (570 for ωB97M-V). D3 is the dftd3 library's, with zero damping for RPBE and Becke–Johnson damping for HSE06. The free adsorbate is in a box, at Γ. The DFT code's cutoffs are the middle of a smooth edge, and its single points have its search for lower electronic states. The slab's runs have no spin, and that with the adsorbate was tested for a magnetic state.", "slab": "The sheet has the bulk crystal's lattice, and one atom is held so that it can't drift. Its cell has 32 Se and 16 Mo, and one adsorbate on one side, which is 0.66 per nm².", "search": "The learned potential PET-MAD with D3 and another learned potential proposed poses from 208 starts and 48 further moves. DFT took a few steps in 10 trials, and went on to relax 4. The search was for the whole molecule, and didn't look for its reactions, whose products may lie much lower. Starts were put in contact, so a barrier may lie between the gas and a structure here.", "known_errors": "Against 9 measured energies of hydrocarbons, N₂ and CO on graphite or graphene, r²SCAN+rVV10 passed our check. It missed them by 0.01 eV on average (3% of their mean), and changes between like cases by 0.02 eV (7%). The other methods' errors in the energies were 6% in rev-vdW-DF2 and 6% in RPBE-D3. None of those adsorbates had Cl or Hf, so this case counts as unchecked. In 76 adsorptions of molecules on silicon and, less often, its oxide and nitride, mostly weak ones, the mean differences from our values corrected to CCSD(T) were 8% (0.05 eV) for r²SCAN+rVV10, 10% for rev-vdW-DF2, 12% for ωB97M-V, 15% for RPBE-D3 and 17% for HSE06-D3. In 70 random cases, two searches that were at least as thorough as this one differed by over 0.05 eV in five (by up to 1.2 eV, or about 50%), and in a sixth only one of them found a minimum with the molecule whole. So a lower structure is missed in a few per cent or more. In 25 cases, 1.3 to 2 times the area moved the energy by 0.02 eV on average (1%), and 0.19 at most. In 27 cases on nine crystalline faces, a slab half as thick again moved it by 0.01 eV on average (1%) and 0.08 at most, but on rutile TiO₂(110) the thickness moved it by up to 0.3 eV (12%).", "adsorption_energy_eV": {"r²SCAN+rVV10": -0.45, "rev-vdW-DF2": -0.41, "RPBE-D3": -0.52, "HSE06-D3": -0.8, "ωB97M-V": -0.56}, "agreement": "The 5 functionals agree on the sign. They span 0.39 eV, or 87% of r²SCAN+rVV10's value.", "in_r²SCAN+rVV10": {"geometry": {"about": "A bond here is a distance within 0.4 Å of the sum of two covalent radii, or 0.3 Å with H.", "binding": "No atom of it is within bonding distance of the surface, and it has no ordinary hydrogen bond.", "pair_that_comes_nearest_to_a_bond_ang": {"adsorbate Hf to surface Se": 3.92}, "height_of_its_lowest_Cl_over_the_outermost_Se_ang": 3.25, "its_most_changed_bonds_free_and_adsorbed_ang": {"Hf–Cl": [[2.3, 2.305], [2.3, 2.305], [2.3, 2.304], [2.3, 2.297]]}, "largest_move_in_the_slab_but_for_H_ang": {"Se": 0.02}, "shortest_distance_to_its_periodic_images_ang": 9.41}, "parts_of_the_energy_eV": {"straining_the_slab": 0.0, "straining_the_adsorbate": 0.01, "joining_the_two_in_those_shapes": -0.46}, "rVV10's_term_within_the_whole_eV": -0.34, "bader_charges_e": {"net_on_the_adsorbate's_atoms": -0.02}, "dipole_of_the_free_adsorbate_debye": 0.01, "shift_of_the_vacuum_level_on_adsorption_eV": 0.05, "vibrations": {"about": "Harmonic and unscaled. The slab is fixed. Modes against the surface are rough, and those under 100 cm⁻¹ aren't listed.", "free_per_cm": [398, 396, 396, 383, 103, 103, 103, 103, 103], "adsorbed_per_cm": [396, 390, 390, 380, 114, 113, 103, 101, 101], "change_of_zero_point_energy_on_adsorption_eV": 0.01}, "structure": {"about": "In Å, from the slab's nearest atom, with z along the outward normal.", "cell_ang": [[13.222, 0.0, 0.0], [-6.611, 11.45, 0.0], [0.0, 0.0, 24.0]], "adsorbate": ["Hf 1.67 -2.84 3.93", "Cl 3.59 -1.78 3.25", "Cl 1.67 -2.83 6.23", "Cl -0.22 -1.71 3.25", "Cl 1.64 -5.05 3.26"], "nearest_atoms_of_the_slab": ["Se 0.00 0.00 0.00", "Se 4.96 -2.88 0.00", "Se -0.01 -5.74 0.00", "Se 3.30 0.00 0.00", "Se 3.31 -5.74 0.00", "Se -1.66 -2.88 0.00", "Se 1.65 -2.87 0.01", "Se 6.61 -0.01 0.00", "Se -3.31 -0.01 0.00", "Se 1.65 -8.60 0.00"]}}, "orbital_levels_from_the_vacuum_eV": {"about": "A thin slab's edges differ from a thick crystal's, and may be those of either face. An empty level within 1.2 eV of the vacuum is left out.", "r²SCAN+rVV10": {"clean_slab_over_the_whole_zone": {"highest_filled": -5.58, "lowest_empty": -4.02}, "free_adsorbate": {"highest_filled": -8.66, "lowest_empty": -2.77}, "with_the_adsorbate_on_the_mesh": {"highest_filled": -5.68, "lowest_empty": -4.02, "shares_of_those_on_the_adsorbate": [0.0, 0.0]}}, "HSE06": {"clean_slab_over_the_whole_zone": {"highest_filled": -5.73, "lowest_empty": -3.82}, "free_adsorbate": {"highest_filled": -9.29, "lowest_empty": -2.47}, "with_the_adsorbate_on_the_mesh": {"highest_filled": -5.84, "lowest_empty": -3.83, "shares_of_those_on_the_adsorbate": [0.0, 0.0]}}}, "runs_below": "They are those on the slab with its adsorbate, and any that ran out of memory. The references' had like inputs, and are left out with their warnings. The first steps were stopped after six on purpose, which the DFT code can call a failure.", "run_times": ["relaxations with a learned potential, and not DFT (53 atoms): 21 s on one shared H100.", "search for poses with the learned potential PET-MAD-S 1.6.0 and D3 (53 atoms): 224 s on 16 vCPUs (Intel Xeon).", "r²SCAN+rVV10 first steps from several poses in the DFT code, 3 runs (53 atoms): 391 to 899 s each on 8 vCPUs (AMD EPYC).", "r²SCAN+rVV10 relaxation, 2 runs (53 atoms): 74 to 86 s each on 8 vCPUs (AMD EPYC).", "r²SCAN+rVV10 forces at displaced structures, for vibrations, in the DFT code (53 atoms): 2,421 s on 8 vCPUs (AMD EPYC).", "r²SCAN+rVV10 single point, 2 runs (53 atoms): 503 to 553 s each on 16 vCPUs (AMD EPYC).", "rev-vdW-DF2 and RPBE single points (53 atoms): 92 s on 8 vCPUs (AMD EPYC).", "HSE06 single point (53 atoms): 28 s on one H200.", "ωB97M-V single point (53 atoms): 67 s on one H200."]}